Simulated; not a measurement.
{"formula": "YScCSe", "space_group": "P-6m2", "property": "optical response and colour of a metal", "method": {"name": "r²SCAN", "program": "dft", "known_error": "In our tests on 21 metals, its reflectance near 633 nm missed the measured one by 4 percentage points in the median, but by 19 to 28 in copper, TiN and AuAl₂, and in an earlier test by 38 in VN."}, "notes": ["The spectrum is that of independent particles, without local fields or spin–orbit coupling. The free electrons' damping isn't calculated, but taken as 0.1 eV. The transitions between bands are smeared by 0.1 eV, and their lifetimes, which would smooth peaks and dips, are left out.", "A reflectance is a flat surface's at normal incidence, and the colour is that of its mirror reflection in daylight. They and ε are means over polarisations. The film is free-standing and has that mean ε, and the sunlight is AM1.5G. The sphere is far smaller than the wavelength, and a value for a range is a mean over photon energy. The dip is the lowest clear local minimum from 390 to 750 nm, and its place is only rough."], "caution": "Some of these results are doubtful; see the notes after them.", "values": {"unscreened_plasma_energy_of_free_electrons_eV": null, "polarisation_of_plasmon_and_onset": "none, as they are those of the mean ε", "lowest_plasmon_eV": null, "interband_onset_eV": 0.71, "reflectance_percent": {"450 nm": 33, "550 nm": 39, "633 nm": 38, "650 nm": 38}, "permittivity_at_633_nm": {"ε1": 13, "ε2": 8.6}, "dip_in_reflectance": {"wavelength_nm": 410, "reflectance_percent": 26}, "interband_ε2": {"0.5 eV": 0.0, "0.75 eV": 1.9, "1 eV": 5.2, "1.25 eV": 5.5, "1.5 eV": 5.8, "2 eV": 8.8, "3 eV": 5.9, "5 eV": 8.4}, "colour_CIELAB": {"L*": 69, "a*": -6, "b*": 7, "C*": 9}, "sunlight_absorbed_by_an_opaque_piece_percent": 64, "daylight_through_a_10_nm_film_percent": 36, "width_of_hyperbolic_range_eV": 0.0, "absorption_of_a_small_sphere_in_water_um2_per_um3": {"400 to 700 nm": 12, "700 to 1350 nm": 2.5}, "mean_interband_ε2_from_800_to_2500_nm": 4.0}, "structure": {"cell": {"a": 3.642, "c": 12.769}, "sites": [["Y", "2g", 0, 0, 0.3421], ["Sc", "2h", "1/3", "2/3", 0.1434], ["C", "2i", "2/3", "1/3", 0.2373], ["Se", "1a", 0, 0, 0], ["Se", "1d", "1/3", "2/3", 0.5]], "relaxed_in": "r²SCAN", "starting_structure": "a calculated one from the Open Quantum Materials Database"}, "ground_state": {"method": "r²SCAN", "program": "dft", "energy_above_hull_meV_per_atom": 37, "magnetic_order": "none"}, "notes_on_the_results": {"notes": ["In this method it is a semimetal, whose few free carriers depend on how the Fermi level is smeared. Their plasma energy comes out about 0.2 eV (0.3 across c and 0.2 along c), which is too rough to count as a value, and the plasmon gets none either.", "Up to 8 eV, the mean ε₂ of the transitions between bands has local peaks of 14 at 2.4 eV and 9.4 at 4.8 eV. It first reaches 1 at 0.71 eV.", "Between 0.5 and 5 eV, a small sphere of it in water absorbs with its most prominent peak at 2.79 eV, where its cross-section for each volume is 21 μm² per μm³ and ε is 3.4 + 6.4i. By 5 eV that cross-section has risen further, to 38. The sphere's plasmon needs ε₁ near −3.5 and a small ε₂.", "From 7.15 eV to 7.78 eV, ε₁ is negative for one polarisation and positive for another, and that is the widest of several such stretches. But to count as hyperbolic it has to be larger in size than ε₂ in both, and no such range is 0.05 eV wide. Within that stretch it comes nearest at 7.29 eV, where ε is −1.2 + 6.5i across c and 1.4 + 7.2i along c.", "The remaining notes are on the crystal's structure and ground state.", "The ground state's bands, in r²SCAN, touch or overlap only slightly, and that functional can close a real gap."]}, "run_times": {"this_property": ["r²SCAN single point with independent-particle optics (8 atoms, 576 k-points, 106 bands, k·p interpolation between the k-points): 70 s on 4 vCPUs (Intel Xeon)."]}}